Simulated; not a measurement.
{"material": "In₀.₁₂₅Al₀.₁₂₅Ga₀.₇₅As₀.₃₇₅P₀.₆₂₅/Ge on GaAs(110)", "family": "junctions between semiconductors of different families", "design": {"substrate": "GaAs", "face": "110", "first": "In0.125Al0.125Ga0.75As0.375P0.625", "second": "Ge"}, "junction": "In₀.₁₂₅Al₀.₁₂₅Ga₀.₇₅As₀.₃₇₅P₀.₆₂₅/Ge on GaAs(110)", "substrate": "GaAs", "face": "110", "method": "VASP. Each layer is strained to the substrate's lattice and relaxed in r²SCAN+rVV10. Its band edges are HSE06's, plus the shift that spin–orbit coupling gives the valence edge in r²SCAN. A superlattice of the two, relaxed in r²SCAN, lines them up. An alloy's conduction edge is the centre of its lowest unfolded valley. Its valence edge comes from the centre of its cell's three top levels, split again by the standard three-band formula, with its parents' calculated splitting under this strain and the cell's own strength of spin–orbit coupling.", "check_against_measurements": {"summary": "Against 14 measured junctions between families, the barrier for holes missed by 0.38 eV on average and by up to 0.75. Ten have germanium or its tin alloy as one side, six of them from one laboratory, and all ten steps came out too large in size. Only two join a III–V to a II–VI, and both came out about 0.2 eV too small. The other two, with silicon and copper chloride, came out 0.6 eV too small, and silicon-rich layers were left out of these rules after that was seen. Ten were measured on (001), where the offset depends on the interface's make-up, and all were calculated on (110). Barriers for electrons missed by 0.34 on average, their changes were no better than predicting none, and the gaps weren't scored.", "properties": {"barrier for holes": {"bar": "missed, with values 0.38 eV off on average against a bar of 0.34, though its error in a change is 0.17 where predicting no change has 0.49", "least_change_taken_as_resolved": "0.65 eV"}}, "failed": {"barrier for electrons": "an error in a change of 0.34 eV, against a bar of 0.17 and 0.33 for predicting no change"}}, "limits": "The atoms are at rest and the interfaces abrupt. Each layer is taken as coherent and uniform, whether or not it could be grown so. This method's gaps are mostly too small, by up to about 0.3 eV in cubic III–V compounds, 0.5 in cubic II–VI ones and 0.9 in ZnO, so it can close a narrow gap that is really open. Real interfaces between families mix and dope each other, which is left out. Against the centre of the top levels in cells of 256 atoms, in r²SCAN without spin–orbit coupling, an alloy's valence edge was mostly within 0.04 eV, but up to 0.12 too low in alloys of very unlike anions, whose highest, partly localised level lay up to 0.18 above it. The small cell also mixes the valleys, so the conduction edge can lie 0.3 eV above the cell's lowest level, and is then uncertain by about 0.1.", "definition": "A barrier is the step in energy that a carrier meets in passing from the first layer into the second, as the mean of the superlattice's two interfaces. For electrons it is the second layer's conduction edge less the first's, and for holes the first layer's valence edge less the second's.", "barriers_eV": {"HSE06": {"electrons": -0.233, "holes": -0.804}, "HSE06 with spin–orbit coupling": {"electrons": -0.233, "holes": -0.866}}, "alignment_as_calculated": "of type I, with both carriers in the second layer, though its smaller barrier is near enough to zero for the method's error to change the type", "first_layer": {"material": "In0.125Al0.125Ga0.75As0.375P0.625", "cell": "one special quasirandom structure of 32 atoms", "unstrained_a_by_Vegards_law_A": 5.575, "mean_strain_in_plane_percent": 1.36, "strain_along_growth_axis_percent": -0.75, "mean_tensile_stress_in_plane_GPa": 2.4, "mean_bond_lengths_A": {"Al–As": 2.475, "Al–P": 2.388, "Ga–As": 2.453, "Ga–P": 2.391, "In–As": 2.582, "In–P": 2.528}, "band_gap_eV": {"HSE06": 1.843, "HSE06 with spin–orbit coupling": 1.81}, "HSE06_valleys_above_conduction_edge_eV": {"Γ": [0.0], "L": [0.11, 0.11, 0.31, 0.27], "X": [0.21, 0.2, 0.17], "Δ": [0.2, 0.21, 0.2]}, "splitting_of_top_two_valence_bands_from_its_parents_under_this_strain_eV": 0.116, "small_cells_own_highest_level_above_the_valence_edge_eV": 0.038, "structure_before_relaxing": {"cell_A": [[7.992, 0.0, 0.0], [0.0, 11.302, 0.0], [0.0, 0.0, 7.82]], "symbols": ["Al", "P", "Ga", "P", "Al", "P", "Ga", "P", "Ga", "P", "Ga", "P", "In", "As", "Ga", "As", "Ga", "P", "Ga", "P", "Ga", "P", "In", "As", "Ga", "P", "Ga", "As", "Ga", "As", "Ga", "As"], "positions_A": [[0.0, 0.0, 0.978], [0.0, 1.413, 2.933], [1.998, 2.826, 2.933], [1.998, 4.238, 0.978], [0.0, 0.0, 4.888], [0.0, 1.413, 6.843], [1.998, 2.826, 6.843], [1.998, 4.238, 4.888], [0.0, 5.651, 0.978], [0.0, 7.064, 2.933], [1.998, 8.476, 2.933], [1.998, 9.889, 0.978], [0.0, 5.651, 4.888], [0.0, 7.064, 6.843], [1.998, 8.476, 6.843], [1.998, 9.889, 4.888], [3.996, 0.0, 0.978], [3.996, 1.413, 2.933], [5.994, 2.826, 2.933], [5.994, 4.238, 0.978], [3.996, 0.0, 4.888], [3.996, 1.413, 6.843], [5.994, 2.826, 6.843], [5.994, 4.238, 4.888], [3.996, 5.651, 0.978], [3.996, 7.064, 2.933], [5.994, 8.476, 2.933], [5.994, 9.889, 0.978], [3.996, 5.651, 4.888], [3.996, 7.064, 6.843], [5.994, 8.476, 6.843], [5.994, 9.889, 4.888]]}, "structure_after_relaxing": {"cell_A": [[7.992, 0.0, 0.0], [0.0, 11.302, 0.0], [0.0, 0.0, 7.825]], "symbols": ["Al", "P", "Ga", "P", "Al", "P", "Ga", "P", "Ga", "P", "Ga", "P", "In", "As", "Ga", "As", "Ga", "P", "Ga", "P", "Ga", "P", "In", "As", "Ga", "P", "Ga", "As", "Ga", "As", "Ga", "As"], "positions_A": [[0.068, 0.016, 1.0], [0.015, 1.447, 2.917], [2.019, 2.801, 2.917], [2.001, 4.226, 0.994], [0.021, 0.061, 4.865], [0.121, 1.361, 6.86], [2.027, 2.808, 6.87], [2.095, 4.136, 4.883], [0.016, 5.62, 1.039], [0.018, 7.15, 2.834], [2.009, 8.457, 2.87], [2.006, 9.917, 1.01], [0.067, 5.644, 4.842], [0.01, 7.133, 6.95], [2.013, 8.54, 6.91], [1.992, 9.894, 4.858], [3.927, -0.001, 1.0], [3.983, 1.419, 2.902], [5.977, 2.764, 2.871], [5.997, 4.307, 1.083], [3.974, 0.042, 4.862], [3.892, 1.333, 6.87], [5.985, 2.759, 6.917], [5.898, 4.224, 4.797], [3.982, 5.611, 1.037], [3.964, 7.066, 2.919], [5.971, 8.426, 2.913], [5.982, 9.948, 0.992], [3.926, 5.65, 4.832], [3.976, 7.049, 6.86], [5.97, 8.498, 6.86], [5.996, 9.925, 4.87]]}}, "second_layer": {"material": "Ge", "cell": "four atoms", "unstrained_a_by_Vegards_law_A": 5.65, "mean_strain_in_plane_percent": 0.02, "strain_along_growth_axis_percent": 0.04, "mean_tensile_stress_in_plane_GPa": -0.0, "mean_bond_lengths_A": {"Ge–Ge": 2.447}, "band_gap_eV": {"HSE06": 0.806, "HSE06 with spin–orbit coupling": 0.711}, "HSE06_valleys_above_conduction_edge_eV": {"L": [0.0, 0.0, -0.0, -0.0], "Γ": [0.08], "Δ": [0.24, 0.24, 0.24], "X": [0.44, 0.44, 0.44]}, "r2SCAN_splitting_of_top_two_valence_bands_eV": 0.002, "structure_before_relaxing": {"cell_A": [[3.996, 0.0, 0.0], [0.0, 5.651, 0.0], [0.0, 0.0, 3.995]], "symbols": ["Ge", "Ge", "Ge", "Ge"], "positions_A": [[0.0, 0.0, 0.999], [0.0, 1.413, 2.996], [1.998, 2.826, 2.996], [1.998, 4.238, 0.999]]}, "structure_after_relaxing": {"cell_A": [[3.996, 0.0, 0.0], [0.0, 5.651, 0.0], [0.0, 0.0, 3.997]], "symbols": ["Ge", "Ge", "Ge", "Ge"], "positions_A": [[0.0, 0.0, 0.999], [-0.0, 1.413, 2.998], [1.998, 2.826, 2.998], [1.998, 4.238, 0.999]]}}, "superlattice_before_relaxing": {"cell_A": [[7.992, 0.0, 0.0], [0.0, 11.302, 0.0], [0.0, 0.0, 31.638]], "symbols": ["Al", "P", "Ga", "P", "Al", "P", "Ga", "P", "Ga", "P", "Ga", "P", "In", "As", "Ga", "As", "Ga", "P", "Ga", "P", "Ga", "P", "In", "As", "Ga", "P", "Ga", "As", "Ga", "As", "Ga", "As", "Al", "P", "Ga", "P", "Al", "P", "Ga", "P", "Ga", "P", "Ga", "P", "In", "As", "Ga", "As", "Ga", "P", "Ga", "P", "Ga", "P", "In", "As", "Ga", "P", "Ga", "As", "Ga", "As", "Ga", "As", "Ge", "Ge", "Ge", "Ge", "Ge", "Ge", "Ge", "Ge", "Ge", "Ge", "Ge", "Ge", "Ge", "Ge", "Ge", "Ge", "Ge", "Ge", "Ge", "Ge", "Ge", "Ge", "Ge", "Ge", "Ge", "Ge", "Ge", "Ge", "Ge", "Ge", "Ge", "Ge", "Ge", "Ge", "Ge", "Ge", "Ge", "Ge", "Ge", "Ge", "Ge", "Ge", "Ge", "Ge", "Ge", "Ge", "Ge", "Ge", "Ge", "Ge", "Ge", "Ge", "Ge", "Ge", "Ge", "Ge", "Ge", "Ge", "Ge", "Ge", "Ge", "Ge", "Ge", "Ge"], "positions_A": [[0.068, 0.016, 1.0], [0.015, 1.447, 2.917], [2.019, 2.801, 2.917], [2.001, 4.226, 0.994], [0.021, 0.061, 4.865], [0.121, 1.361, 6.86], [2.027, 2.808, 6.87], [2.095, 4.136, 4.883], [0.016, 5.62, 1.039], [0.018, 7.15, 2.834], [2.009, 8.457, 2.87], [2.006, 9.917, 1.01], [0.067, 5.644, 4.842], [0.01, 7.133, 6.95], [2.013, 8.54, 6.91], [1.992, 9.894, 4.858], [3.927, 11.301, 1.0], [3.983, 1.419, 2.902], [5.977, 2.764, 2.871], [5.997, 4.307, 1.083], [3.974, 0.042, 4.862], [3.892, 1.333, 6.87], [5.985, 2.759, 6.917], [5.898, 4.224, 4.797], [3.982, 5.611, 1.037], [3.964, 7.066, 2.919], [5.971, 8.426, 2.913], [5.982, 9.948, 0.992], [3.926, 5.65, 4.832], [3.976, 7.049, 6.86], [5.97, 8.498, 6.86], [5.996, 9.925, 4.87], [0.068, 0.016, 8.826], [0.015, 1.447, 10.742], [2.019, 2.801, 10.742], [2.001, 4.226, 8.82], [0.021, 0.061, 12.691], [0.121, 1.361, 14.686], [2.027, 2.808, 14.695], [2.095, 4.136, 12.708], [0.016, 5.62, 8.865], [0.018, 7.15, 10.659], [2.009, 8.457, 10.695], [2.006, 9.917, 8.836], [0.067, 5.644, 12.668], [0.01, 7.133, 14.775], [2.013, 8.54, 14.736], [1.992, 9.894, 12.683], [3.927, 11.301, 8.825], [3.983, 1.419, 10.727], [5.977, 2.764, 10.697], [5.997, 4.307, 8.908], [3.974, 0.042, 12.687], [3.892, 1.333, 14.695], [5.985, 2.759, 14.742], [5.898, 4.224, 12.622], [3.982, 5.611, 8.863], [3.964, 7.066, 10.745], [5.971, 8.426, 10.738], [5.982, 9.948, 8.818], [3.926, 5.65, 12.657], [3.976, 7.049, 14.685], [5.97, 8.498, 14.686], [5.996, 9.925, 12.696], [0.0, 0.0, 16.65], [0.0, 1.413, 18.648], [1.998, 2.826, 18.648], [1.998, 4.238, 16.65], [0.0, 0.0, 20.647], [0.0, 1.413, 22.645], [1.998, 2.826, 22.645], [1.998, 4.238, 20.647], [0.0, 0.0, 24.644], [0.0, 1.413, 26.642], [1.998, 2.826, 26.642], [1.998, 4.238, 24.644], [0.0, 0.0, 28.641], [0.0, 1.413, 30.639], [1.998, 2.826, 30.639], [1.998, 4.238, 28.641], [0.0, 5.651, 16.65], [0.0, 7.064, 18.648], [1.998, 8.477, 18.648], [1.998, 9.889, 16.65], [0.0, 5.651, 20.647], [0.0, 7.064, 22.645], [1.998, 8.477, 22.645], [1.998, 9.889, 20.647], [0.0, 5.651, 24.644], [0.0, 7.064, 26.642], [1.998, 8.477, 26.642], [1.998, 9.889, 24.644], [0.0, 5.651, 28.641], [0.0, 7.064, 30.639], [1.998, 8.477, 30.639], [1.998, 9.889, 28.641], [3.996, 0.0, 16.65], [3.996, 1.413, 18.648], [5.994, 2.826, 18.648], [5.994, 4.238, 16.65], [3.996, 0.0, 20.647], [3.996, 1.413, 22.645], [5.994, 2.826, 22.645], [5.994, 4.238, 20.647], [3.996, 0.0, 24.644], [3.996, 1.413, 26.642], [5.994, 2.826, 26.642], [5.994, 4.238, 24.644], [3.996, 0.0, 28.641], [3.996, 1.413, 30.639], [5.994, 2.826, 30.639], [5.994, 4.238, 28.641], [3.996, 5.651, 16.65], [3.996, 7.064, 18.648], [5.994, 8.477, 18.648], [5.994, 9.889, 16.65], [3.996, 5.651, 20.647], [3.996, 7.064, 22.645], [5.994, 8.477, 22.645], [5.994, 9.889, 20.647], [3.996, 5.651, 24.644], [3.996, 7.064, 26.642], [5.994, 8.477, 26.642], [5.994, 9.889, 24.644], [3.996, 5.651, 28.641], [3.996, 7.064, 30.639], [5.994, 8.477, 30.639], [5.994, 9.889, 28.641]]}, "superlattice_after_relaxing": {"cell_A": [[7.992, 0.0, 0.0], [0.0, 11.302, 0.0], [0.0, 0.0, 31.638]], "symbols": ["Al", "P", "Ga", "P", "Al", "P", "Ga", "P", "Ga", "P", "Ga", "P", "In", "As", "Ga", "As", "Ga", "P", "Ga", "P", "Ga", "P", "In", "As", "Ga", "P", "Ga", "As", "Ga", "As", "Ga", "As", "Al", "P", "Ga", "P", "Al", "P", "Ga", "P", "Ga", "P", "Ga", "P", "In", "As", "Ga", "As", "Ga", "P", "Ga", "P", "Ga", "P", "In", "As", "Ga", "P", "Ga", "As", "Ga", "As", "Ga", "As", "Ge", "Ge", "Ge", "Ge", "Ge", "Ge", "Ge", "Ge", "Ge", "Ge", "Ge", "Ge", "Ge", "Ge", "Ge", "Ge", "Ge", "Ge", "Ge", "Ge", "Ge", "Ge", "Ge", "Ge", "Ge", "Ge", "Ge", "Ge", "Ge", "Ge", "Ge", "Ge", "Ge", "Ge", "Ge", "Ge", "Ge", "Ge", "Ge", "Ge", "Ge", "Ge", "Ge", "Ge", "Ge", "Ge", "Ge", "Ge", "Ge", "Ge", "Ge", "Ge", "Ge", "Ge", "Ge", "Ge", "Ge", "Ge", "Ge", "Ge", "Ge", "Ge", "Ge", "Ge"], "positions_A": [[0.05, -0.06, 1.045], [0.016, 1.358, 2.951], [2.023, 2.704, 2.909], [1.997, 4.192, 1.025], [0.023, -0.036, 4.877], [0.122, 1.27, 6.856], [2.029, 2.715, 6.847], [2.097, 4.046, 4.867], [-0.004, 5.562, 0.953], [0.012, 7.05, 2.795], [2.011, 8.354, 2.832], [2.006, 9.85, 0.984], [0.071, 5.555, 4.813], [0.012, 7.037, 6.93], [2.015, 8.443, 6.879], [1.992, 9.797, 4.825], [3.938, 11.26, 0.983], [3.98, 1.315, 2.918], [5.972, 2.654, 2.806], [5.991, 4.182, 0.98], [3.973, -0.053, 4.866], [3.895, 1.244, 6.861], [5.988, 2.673, 6.855], [5.9, 4.137, 4.723], [3.994, 5.56, 0.992], [3.968, 6.962, 2.916], [5.969, 8.312, 2.908], [5.978, 9.86, 1.008], [3.927, 5.557, 4.822], [3.981, 6.956, 6.846], [5.974, 8.403, 6.84], [5.997, 9.833, 4.851], [0.071, -0.078, 8.812], [0.018, 1.356, 10.721], [2.021, 2.71, 10.699], [2.003, 4.135, 8.786], [0.02, -0.048, 12.654], [0.108, 1.293, 14.624], [2.027, 2.731, 14.653], [2.096, 4.038, 12.657], [0.017, 5.524, 8.846], [0.022, 7.049, 10.649], [2.011, 8.362, 10.652], [2.009, 9.824, 8.799], [0.065, 5.541, 12.667], [0.002, 7.101, 14.75], [2.021, 8.49, 14.708], [1.992, 9.798, 12.631], [3.932, 11.209, 8.811], [3.985, 1.328, 10.708], [5.981, 2.669, 10.65], [5.999, 4.209, 8.859], [3.978, -0.067, 12.657], [3.905, 1.263, 14.646], [5.986, 2.71, 14.735], [5.901, 4.123, 12.576], [3.986, 5.515, 8.842], [3.967, 6.972, 10.722], [5.978, 8.326, 10.709], [5.987, 9.854, 8.795], [3.932, 5.54, 12.625], [3.986, 7.009, 14.62], [5.964, 8.481, 14.701], [6.0, 9.826, 12.657], [0.023, 0.045, 16.639], [0.0, 1.515, 18.626], [1.995, 2.933, 18.662], [2.001, 4.246, 16.601], [-0.003, 0.099, 20.639], [-0.001, 1.51, 22.649], [1.998, 2.924, 22.67], [1.996, 4.337, 20.668], [-0.001, 0.098, 24.653], [-0.004, 1.502, 26.66], [1.996, 2.914, 26.684], [1.997, 4.33, 24.678], [-0.002, 0.116, 28.676], [0.004, 1.453, 30.728], [1.987, 2.899, 30.67], [1.995, 4.343, 28.679], [0.026, 5.699, 16.743], [0.009, 7.173, 18.689], [1.998, 8.588, 18.701], [2.009, 9.924, 16.667], [-0.002, 5.75, 20.677], [0.001, 7.163, 22.669], [1.998, 8.577, 22.684], [1.999, 9.996, 20.69], [-0.001, 5.747, 24.66], [-0.003, 7.165, 26.646], [1.996, 8.576, 26.684], [1.997, 9.987, 24.682], [0.0, 5.758, 28.634], [0.003, 7.078, 30.676], [1.995, 8.522, 30.659], [1.993, 9.993, 28.687], [3.975, 0.054, 16.671], [3.996, 1.531, 18.642], [5.998, 2.938, 18.718], [5.998, 4.336, 16.736], [3.999, 0.101, 20.644], [3.996, 1.51, 22.653], [5.992, 2.922, 22.699], [5.995, 4.334, 20.712], [3.993, 0.098, 24.655], [3.995, 1.502, 26.659], [5.991, 2.918, 26.688], [5.992, 4.334, 24.692], [3.991, 0.11, 28.67], [3.983, 1.472, 30.703], [5.997, 2.881, 30.651], [5.991, 4.343, 28.679], [3.976, 5.697, 16.697], [3.99, 7.176, 18.656], [5.997, 8.59, 18.659], [5.983, 9.958, 16.627], [3.998, 5.748, 20.654], [3.994, 7.159, 22.658], [5.992, 8.573, 22.67], [5.993, 9.982, 20.668], [3.993, 5.747, 24.66], [3.994, 7.163, 26.656], [5.991, 8.58, 26.668], [5.991, 9.988, 24.666], [3.99, 5.758, 28.655], [3.989, 7.082, 30.705], [5.992, 8.492, 30.617], [5.993, 9.992, 28.673]]}, "run_times": ["r²SCAN+rVV10 relaxation of a strained layer in VASP, 2 runs (4 to 32 atoms): 121 to 1,383 s each on 16 vCPUs (AMD EPYC).", "r²SCAN and HSE06 levels of a strained layer in VASP, 2 runs (4 to 32 atoms): 413 to 1,686 s each on 16 vCPUs (AMD EPYC, Intel Xeon).", "r²SCAN levels of a strained layer, without and with spin–orbit coupling, in VASP, 2 runs (4 to 32 atoms): 45 to 557 s each on 16 vCPUs (AMD EPYC).", "r²SCAN relaxation of the superlattice in VASP (128 atoms): 2,448 s on 60 vCPUs (AMD EPYC)."]}